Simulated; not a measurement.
{"material": "amorphous Si₀.₅Sm₀.₅O₁.₂₇N₀.₃₂ on Si₃Ge", "family": "amorphous insulators on silicon, germanium and other cubic channels", "design": {"channel": "Si3Ge", "host": "Si", "guest": "Sm", "share": 0.5, "nitrogen": 0.2}, "what": "one periodic stack of amorphous Si₀.₅Sm₀.₅O₁.₂₇N₀.₃₂ and Si₃Ge(001), with two interfaces", "formula": "Sm24Ge24N18O73Si88", "method": "A stack is periodic, with two abrupt interfaces on Si₃Ge(001), and has no native oxide, interlayer, hydrogen or fixed charge. The insulator has just enough extra anions to take the electrons of the faces' cut bonds. The channel is an unstrained, ordered cell of eight atoms, and not a random alloy. The insulator was melted and quenched between the faces by the learned potential PET-MAD, with every mass set to 25 u, under restraints that keep the channel whole, its back bonds free of anions, the anions apart and the film unpolarised. Then r²SCAN relaxed it for up to about eight steps at one k-point, with the channel's inner planes held, and lined up the two sides by the potentials at their atoms. The insulator's edges are medians over 6 cells of the glass alone, which PET-MAD quenched and r²SCAN relaxed. They are from PBE0 with 1/ε∞ of exact exchange, in one snapshot of PET-MAD's zero-point and 300 K vibrations. The channel's edges are HSE06's at r²SCAN's lattice, with the valence edge raised as spin–orbit coupling raises r²SCAN's. The code is our DFT code, but for the channel's lattice and spin–orbit shift and the glass's ε∞, which are VASP's.", "check_against_measurements": {"summary": "This method failed its check, against internal photoemission from one group on 12 channels and photoemission from seven groups on silicon. Between channels, a change in the insulator's conduction edge over the channel's valence edge was 0.68 eV off (root mean square), where 0.5 was allowed and predicting no change gives 0.70. A change of insulator was 0.69 eV off for electrons, against 0.64, and 0.87 for holes, against 0.92. Without silica, both were about twice as far off as predicting no change. Against internal photoemission, the conduction edges of insulators other than silica lay 0.5 eV too low on silicon, on average, and 0.5 eV too high on germanium. Barriers for holes were 0.7 eV too high on average, and Al₂O₃'s and HfO₂'s on silicon 0.9 to 2.3 eV too high. Nine of the alloy channels weren't compared, SiGe among them. The channel's gap, which the barrier for electrons subtracts, is unchecked, as are the density, the permittivity and the bonds.", "properties": {}}, "known_limit": "Where our DFT code holds a lanthanide's 4f shell in the core, it uses pslibrary's PAW files with an added f projector. That projector was set by agreement with VASP, so a repeat in VASP isn't wholly independent.", "caveats": ["The potential feels no long-range field, and it sets where the ions near the interface end up, and so the interface's dipole. Melting eight pairs again in r²SCAN moved their mean barriers by up to 0.7 eV, and the standard errors leave that out.", "A stack has a gap if r²SCAN gives it over 0.3 eV at its one k-point. The others are averaged in, and the mean is unsound if they are the majority.", "The learned potential treated Sm as Y. DFT has Sm with its 4f shell in the core, so the edges leave out any 4f levels.", "By our own rule, a cell is partly crystallised if its cations' strongest Bragg peak is over half a perfect crystal's. Glassy ones have 0.15 to 0.4 of it, and some lie between.", "The hybrid's gaps of these glasses can miss those of real films by about 2 eV either way. Silica's is 9.9 eV against a measured 8.9 (Afanas'ev and Stesmans, 2000)."], "against_photoemission": "This very pair wasn't compared. In the check's Si₀.₅₇Hf₀.₄₃O₁.₂₆N₀.₄₉ on Si, the insulator's conduction edge over the channel's valence edge is 0.38 eV above one group's measured value, and the barrier for holes is 0.60 eV above one group's measured value. Nitrogen moves the valence edge, and this design may miss by another amount.", "this_stack": {"electron_barrier_ev": 3.32, "hole_barrier_ev": 1.198, "r2scan_gap_at_one_k_point_ev": 0.144}, "mean_of_all_stacks": {"electron_barrier_ev": 2.366, "hole_barrier_ev": 2.153, "percent_with_a_gap": 50.0}, "partly_crystallised": false, "strongest_bragg_peak_of_the_cations": 0.252, "mean_atom_of_the_channel_faces": {"bonds_to_insulator_anions": 2.0, "bonds_to_insulator_cations": 0.125, "bonds_along_the_face": 0.0, "share_with_under_four_bonds": 0.0}, "largest_force_left_ev_angstrom": 0.128, "quench_ps": 14.1, "structure_from_learned_potential": {"lattice_angstrom": [[10.99, 0.0, 0.0], [0.0, 10.99, 0.0], [0.0, 0.0, 31.625]], "sites_fractional": [["Si", 0.9719, 0.9848, 0.4311], ["Si", 0.2784, 0.2584, 0.4382], ["Si", 0.0054, 0.508, 0.4387], ["Si", 0.215, 0.7115, 0.4318], ["Si", 0.5223, 0.0274, 0.4365], ["Si", 0.7248, 0.2195, 0.4417], ["Si", 0.4753, 0.4694, 0.4309], ["Si", 0.7677, 0.7764, 0.4349], ["Ge", 0.1229, 0.3671, 0.3965], ["Si", 0.3829, 0.1278, 0.3905], ["Ge", 0.1169, 0.8682, 0.3896], ["Si", 0.371, 0.6185, 0.3902], ["Ge", 0.6267, 0.3621, 0.3927], ["Si", 0.8652, 0.128, 0.3911], ["Ge", 0.6231, 0.8789, 0.3914], ["Si", 0.8752, 0.6248, 0.3934], ["Si", 0.9973, 0.2487, 0.3495], ["Ge", 0.2514, 0.9995, 0.3485], ["Si", 0.9945, 0.7441, 0.3466], ["Ge", 0.2448, 0.4927, 0.3476], ["Si", 0.5, 0.2499, 0.3462], ["Ge", 0.749, 0.0008, 0.3462], ["Si", 0.4974, 0.7496, 0.3488], ["Ge", 0.7492, 0.4995, 0.3494], ["Si", 0.1236, 0.1264, 0.3041], ["Si", 0.3764, 0.3736, 0.3041], ["Si", 0.1236, 0.6264, 0.3041], ["Si", 0.3764, 0.8736, 0.3041], ["Si", 0.6236, 0.1264, 0.3041], ["Si", 0.8764, 0.3736, 0.3041], ["Si", 0.6236, 0.6264, 0.3041], ["Si", 0.8764, 0.8736, 0.3041], ["Si", 0.9986, 0.0014, 0.2616], ["Si", 0.2514, 0.2486, 0.2616], ["Si", 0.9986, 0.5014, 0.2616], ["Si", 0.2514, 0.7486, 0.2616], ["Si", 0.4986, 0.0014, 0.2616], ["Si", 0.7514, 0.2486, 0.2616], ["Si", 0.4986, 0.5014, 0.2616], ["Si", 0.7514, 0.7486, 0.2616], ["Ge", 0.1236, 0.3736, 0.2182], ["Si", 0.3764, 0.1264, 0.2182], ["Ge", 0.1236, 0.8736, 0.2182], ["Si", 0.3764, 0.6264, 0.2182], ["Ge", 0.6236, 0.3736, 0.2182], ["Si", 0.8764, 0.1264, 0.2182], ["Ge", 0.6236, 0.8736, 0.2182], ["Si", 0.8764, 0.6264, 0.2182], ["Si", 0.9986, 0.2486, 0.1738], ["Ge", 0.2514, 0.0014, 0.1738], ["Si", 0.9986, 0.7486, 0.1738], ["Ge", 0.2514, 0.5014, 0.1738], ["Si", 0.4986, 0.2486, 0.1738], ["Ge", 0.7514, 0.0014, 0.1738], ["Si", 0.4986, 0.7486, 0.1738], ["Ge", 0.7514, 0.5014, 0.1738], ["Si", 0.1236, 0.1264, 0.1303], ["Si", 0.3764, 0.3736, 0.1303], ["Si", 0.1236, 0.6264, 0.1303], ["Si", 0.3764, 0.8736, 0.1303], ["Si", 0.6236, 0.1264, 0.1303], ["Si", 0.8764, 0.3736, 0.1303], ["Si", 0.6236, 0.6264, 0.1303], ["Si", 0.8764, 0.8736, 0.1303], ["Si", 0.9919, 0.0091, 0.0853], ["Si", 0.2536, 0.25, 0.0838], ["Si", 0.0036, 0.4951, 0.0901], ["Si", 0.2485, 0.7526, 0.0895], ["Si", 0.4924, 0.0101, 0.0876], ["Si", 0.7445, 0.258, 0.0847], ["Si", 0.5036, 0.4988, 0.0865], ["Si", 0.7532, 0.7494, 0.0887], ["Ge", 0.1104, 0.3673, 0.0409], ["Si", 0.3811, 0.1329, 0.0371], ["Ge", 0.126, 0.881, 0.0463], ["Si", 0.3763, 0.6329, 0.0474], ["Ge", 0.6065, 0.3683, 0.0355], ["Si", 0.8691, 0.1375, 0.0378], ["Ge", 0.6156, 0.8741, 0.0491], ["Si", 0.89, 0.6262, 0.0497], ["Si", 0.9554, 0.2914, 0.9912], ["Ge", 0.2449, 0.9987, 0.9963], ["Si", 0.0292, 0.7316, 0.0067], ["Ge", 0.247, 0.507, 0.0041], ["Si", 0.4915, 0.1706, 0.9709], ["Ge", 0.7266, 0.0004, 0.9996], ["Si", 0.463, 0.7864, 0.0063], ["Ge", 0.7613, 0.5217, 0.001], ["Sm", 0.5883, 0.5025, 0.8533], ["N", 0.1167, 0.6453, 0.7588], ["O", 0.5287, 0.7415, 0.9638], ["O", 0.6805, 0.2871, 0.6018], ["O", 0.1075, 0.4416, 0.657], ["Sm", 0.9446, 0.9108, 0.5719], ["O", 0.5296, 0.7754, 0.674], ["O", 0.8381, 0.0058, 0.7682], ["Si", 0.4685, 0.1245, 0.6354], ["O", 0.1119, 0.7947, 0.9089], ["Si", 0.4451, 0.7827, 0.7164], ["O", 0.6985, 0.622, 0.7193], ["Si", 0.42, 0.4111, 0.9279], ["O", 0.2468, 0.1165, 0.8691], ["O", 0.2492, 0.4271, 0.5716], ["O", 0.8767, 0.4159, 0.9765], ["O", 0.3512, 0.0838, 0.6633], ["O", 0.0141, 0.7338, 0.8354], ["O", 0.1968, 0.2305, 0.6032], ["N", 0.7894, 0.2845, 0.484], ["Si", 0.1361, 0.7151, 0.5042], ["Sm", 0.2859, 0.2784, 0.8301], ["Si", 0.3922, 0.5078, 0.7513], ["Sm", 0.5712, 0.9448, 0.9061], ["O", 0.8319, 0.712, 0.5527], ["O", 0.526, 0.5247, 0.4756], ["O", 0.995, 0.2535, 0.9438], ["N", 0.2668, 0.7692, 0.4793], ["O", 0.2921, 0.6202, 0.6158], ["O", 0.9488, 0.5472, 0.7061], ["O", 0.4964, 0.3093, 0.9558], ["N", 0.5167, 0.5263, 0.9217], ["N", 0.9285, 0.5458, 0.6133], ["N", 0.0534, 0.0287, 0.723], ["N", 0.9284, 0.8029, 0.7273], ["Sm", 0.7439, 0.7797, 0.6828], ["N", 0.1969, 0.0356, 0.9436], ["O", 0.0802, 0.6813, 0.6708], ["Si", 0.3104, 0.0345, 0.9065], ["O", 0.9553, 0.2086, 0.6332], ["Sm", 0.2231, 0.977, 0.4859], ["O", 0.1743, 0.2397, 0.7062], ["O", 0.8216, 0.982, 0.685], ["N", 0.5351, 0.4439, 0.7589], ["O", 0.8889, 0.7944, 0.6242], ["O", 0.5815, 0.1105, 0.6677], ["Si", 0.016, 0.6812, 0.722], ["O", 0.369, 0.8888, 0.9899], ["N", 0.5149, 0.3554, 0.5456], ["O", 0.6311, 0.5871, 0.5439], ["O", 0.6249, 0.9838, 0.8449], ["Sm", 0.4555, 0.0856, 0.7302], ["O", 0.3052, 0.0065, 0.5455], ["O", 0.5531, 0.749, 0.8865], ["O", 0.3247, 0.6883, 0.9249], ["O", 0.0457, 0.0486, 0.4681], ["O", 0.8686, 0.7645, 0.8982], ["Sm", 0.9676, 0.4427, 0.9052], ["O", 0.4465, 0.2755, 0.6252], ["O", 0.3787, 0.8598, 0.6079], ["O", 0.432, 0.1013, 0.9296], ["N", 0.4049, 0.6042, 0.5408], ["Si", 0.4247, 0.9509, 0.5708], ["O", 0.7986, 0.0549, 0.5741], ["N", 0.1004, 0.6261, 0.4585], ["O", 0.4315, 0.9471, 0.466], ["Sm", 0.0584, 0.1244, 0.8942], ["O", 0.2649, 0.1916, 0.4839], ["Sm", 0.5108, 0.6894, 0.6064], ["Si", 0.0093, 0.5523, 0.6575], ["Si", 0.0032, 0.2977, 0.8168], ["O", 0.6232, 0.3124, 0.8254], ["Si", 0.4757, 0.6707, 0.9212], ["O", 0.1318, 0.645, 0.9764], ["N", 0.4569, 0.6538, 0.7477], ["O", 0.8721, 0.8812, 0.4453], ["Si", 0.9117, 0.9611, 0.7273], ["Sm", 0.1225, 0.4253, 0.7396], ["N", 0.695, 0.7309, 0.4785], ["Sm", 0.178, 0.8667, 0.7588], ["Sm", 0.8698, 0.6046, 0.8109], ["N", 0.6206, 0.1192, 0.4627], ["O", 0.1547, 0.6354, 0.5468], ["O", 0.2656, 0.057, 0.756], ["O", 0.828, 0.5025, 0.8666], ["Sm", 0.3068, 0.4186, 0.6441], ["O", 0.3018, 0.8138, 0.7039], ["O", 0.9854, 0.3541, 0.5289], ["O", 0.9685, 0.4271, 0.7935], ["Si", 0.6078, 0.5907, 0.7573], ["Si", 0.7486, 0.6409, 0.5169], ["O", 0.5097, 0.4873, 0.6206], ["O", 0.8241, 0.5233, 0.5035], ["Sm", 0.2165, 0.8039, 0.6399], ["Si", 0.8393, 0.6678, 0.6035], ["Si", 0.5566, 0.3003, 0.78], ["O", 0.3823, 0.3593, 0.8822], ["O", 0.4204, 0.2378, 0.7806], ["Si", 0.1795, 0.6736, 0.9252], ["O", 0.0825, 0.327, 0.8613], ["Si", 0.895, 0.3958, 0.4923], ["Si", 0.5132, 0.501, 0.5276], ["O", 0.6231, 0.0964, 0.9692], ["O", 0.5177, 0.855, 0.5475], ["Sm", 0.6748, 0.1755, 0.5374], ["O", 0.9831, 0.9616, 0.8699], ["O", 0.703, 0.6691, 0.6232], ["N", 0.111, 0.2391, 0.7844], ["N", 0.6652, 0.6337, 0.8043], ["Sm", 0.0316, 0.354, 0.5935], ["O", 0.9409, 0.8051, 0.9748], ["O", 0.3183, 0.4736, 0.7084], ["O", 0.2848, 0.4621, 0.7858], ["O", 0.6283, 0.1907, 0.755], ["O", 0.3816, 0.9214, 0.8866], ["Sm", 0.3289, 0.2242, 0.5531], ["Si", 0.8218, 0.7707, 0.9465], ["O", 0.2869, 0.8056, 0.8083], ["Sm", 0.776, 0.1296, 0.6395], ["O", 0.2951, 0.4398, 0.9566], ["Si", 0.276, 0.5709, 0.5662], ["Sm", 0.4848, 0.7841, 0.8191], ["O", 0.901, 0.2083, 0.8365], ["Si", 0.5529, 0.3607, 0.5993], ["O", 0.4158, 0.6073, 0.8376], ["N", 0.493, 0.0848, 0.5837], ["O", 0.0979, 0.9438, 0.6144], ["Sm", 0.2183, 0.6299, 0.8248], ["Sm", 0.4795, 0.7572, 0.4917], ["Sm", 0.1242, 0.1128, 0.6519], ["Si", 0.1447, 0.1405, 0.7447], ["O", 0.3705, 0.3739, 0.4462], ["O", 0.1295, 0.5646, 0.8959], ["O", 0.4941, 0.8938, 0.747], ["O", 0.7681, 0.6384, 0.9591], ["O", 0.74, 0.896, 0.9524], ["Si", 0.9954, 0.819, 0.8765], ["O", 0.0639, 0.837, 0.5182], ["Sm", 0.7379, 0.1117, 0.8107]]}, "structure_after_r2scan": {"lattice_angstrom": [[10.99, 0.0, 0.0], [0.0, 10.99, 0.0], [0.0, 0.0, 31.625]], "sites_fractional": [["Si", 0.9672, 0.9859, 0.4334], ["Si", 0.2776, 0.2571, 0.4366], ["Si", 0.0039, 0.5059, 0.4382], ["Si", 0.2171, 0.7062, 0.4318], ["Si", 0.5207, 0.0253, 0.4347], ["Si", 0.7255, 0.2195, 0.4408], ["Si", 0.4755, 0.4661, 0.431], ["Si", 0.7739, 0.7681, 0.4357], ["Ge", 0.1208, 0.3658, 0.3957], ["Si", 0.3815, 0.1263, 0.3886], ["Ge", 0.1177, 0.8686, 0.391], ["Si", 0.3726, 0.617, 0.3897], ["Ge", 0.6274, 0.3637, 0.3916], ["Si", 0.8656, 0.1269, 0.3903], ["Ge", 0.6249, 0.872, 0.3918], ["Si", 0.8776, 0.6226, 0.392], ["Si", 0.9966, 0.2475, 0.3488], ["Ge", 0.2496, 0.9983, 0.3482], ["Si", 0.9953, 0.7456, 0.347], ["Ge", 0.2442, 0.4909, 0.3477], ["Si", 0.5004, 0.2496, 0.346], ["Ge", 0.748, 0.9989, 0.3467], ["Si", 0.4974, 0.7484, 0.3484], ["Ge", 0.7501, 0.5001, 0.3485], ["Si", 0.1236, 0.1264, 0.3041], ["Si", 0.3764, 0.3736, 0.3041], ["Si", 0.1236, 0.6264, 0.3041], ["Si", 0.3764, 0.8736, 0.3041], ["Si", 0.6236, 0.1264, 0.3041], ["Si", 0.8764, 0.3736, 0.3041], ["Si", 0.6236, 0.6264, 0.3041], ["Si", 0.8764, 0.8736, 0.3041], ["Si", 0.9986, 0.0014, 0.2616], ["Si", 0.2514, 0.2486, 0.2616], ["Si", 0.9986, 0.5014, 0.2616], ["Si", 0.2514, 0.7486, 0.2616], ["Si", 0.4986, 0.0014, 0.2616], ["Si", 0.7514, 0.2486, 0.2616], ["Si", 0.4986, 0.5014, 0.2616], ["Si", 0.7514, 0.7486, 0.2616], ["Ge", 0.1236, 0.3736, 0.2182], ["Si", 0.3764, 0.1264, 0.2182], ["Ge", 0.1236, 0.8736, 0.2182], ["Si", 0.3764, 0.6264, 0.2182], ["Ge", 0.6236, 0.3736, 0.2182], ["Si", 0.8764, 0.1264, 0.2182], ["Ge", 0.6236, 0.8736, 0.2182], ["Si", 0.8764, 0.6264, 0.2182], ["Si", 0.9986, 0.2486, 0.1738], ["Ge", 0.2514, 0.0014, 0.1738], ["Si", 0.9986, 0.7486, 0.1738], ["Ge", 0.2514, 0.5014, 0.1738], ["Si", 0.4986, 0.2486, 0.1738], ["Ge", 0.7514, 0.0014, 0.1738], ["Si", 0.4986, 0.7486, 0.1738], ["Ge", 0.7514, 0.5014, 0.1738], ["Si", 0.1236, 0.1264, 0.1303], ["Si", 0.3764, 0.3736, 0.1303], ["Si", 0.1236, 0.6264, 0.1303], ["Si", 0.3764, 0.8736, 0.1303], ["Si", 0.6236, 0.1264, 0.1303], ["Si", 0.8764, 0.3736, 0.1303], ["Si", 0.6236, 0.6264, 0.1303], ["Si", 0.8764, 0.8736, 0.1303], ["Si", 0.9928, 0.0067, 0.0868], ["Si", 0.2543, 0.2491, 0.0849], ["Si", 0.0058, 0.4927, 0.0913], ["Si", 0.2499, 0.7502, 0.0902], ["Si", 0.4947, 0.0071, 0.0886], ["Si", 0.744, 0.2576, 0.0857], ["Si", 0.5056, 0.4967, 0.0876], ["Si", 0.7557, 0.7475, 0.0899], ["Ge", 0.1122, 0.3663, 0.0423], ["Si", 0.3824, 0.1303, 0.0397], ["Ge", 0.1257, 0.8783, 0.0487], ["Si", 0.3778, 0.6277, 0.0488], ["Ge", 0.6053, 0.3653, 0.0367], ["Si", 0.8693, 0.133, 0.0404], ["Ge", 0.6175, 0.8678, 0.0507], ["Si", 0.8912, 0.6231, 0.0519], ["Si", 0.9547, 0.2879, 0.9958], ["Ge", 0.2472, 0.9956, 0.0014], ["Si", 0.0311, 0.7274, 0.0101], ["Ge", 0.2496, 0.5026, 0.0061], ["Si", 0.4918, 0.1636, 0.9748], ["Ge", 0.7282, 0.9951, 0.0031], ["Si", 0.4644, 0.7809, 0.0087], ["Ge", 0.7601, 0.5176, 0.0057], ["Sm", 0.6044, 0.4919, 0.8575], ["N", 0.1171, 0.6358, 0.7622], ["O", 0.529, 0.7399, 0.9658], ["O", 0.6851, 0.2842, 0.602], ["O", 0.1052, 0.4334, 0.6604], ["Sm", 0.9486, 0.9042, 0.5716], ["O", 0.5156, 0.7596, 0.6757], ["O", 0.8535, 0.995, 0.7729], ["Si", 0.469, 0.1121, 0.6346], ["O", 0.1141, 0.797, 0.9121], ["Si", 0.4444, 0.7719, 0.7208], ["O", 0.7058, 0.6152, 0.7237], ["Si", 0.4231, 0.4036, 0.9312], ["O", 0.2508, 0.1, 0.8732], ["O", 0.2456, 0.4255, 0.5702], ["O", 0.8723, 0.4093, 0.9819], ["O", 0.3502, 0.066, 0.6608], ["O", 0.0212, 0.7491, 0.8362], ["O", 0.2031, 0.2343, 0.606], ["N", 0.7879, 0.2874, 0.4825], ["Si", 0.1381, 0.7082, 0.5032], ["Sm", 0.2965, 0.2605, 0.8312], ["Si", 0.4001, 0.4965, 0.7533], ["Sm", 0.5753, 0.9383, 0.9104], ["O", 0.8298, 0.708, 0.5562], ["O", 0.531, 0.514, 0.4757], ["O", 0.9972, 0.2511, 0.949], ["N", 0.2698, 0.7598, 0.479], ["O", 0.2935, 0.6163, 0.6154], ["O", 0.9486, 0.5447, 0.7082], ["O", 0.4992, 0.3006, 0.9587], ["N", 0.5196, 0.5192, 0.9282], ["N", 0.9317, 0.5441, 0.6154], ["N", 0.0598, 0.0252, 0.7255], ["N", 0.9373, 0.7979, 0.7314], ["Sm", 0.7379, 0.7802, 0.6872], ["N", 0.1969, 0.029, 0.9491], ["O", 0.086, 0.6736, 0.6731], ["Si", 0.3098, 0.0222, 0.9122], ["O", 0.958, 0.2102, 0.6337], ["Sm", 0.2191, 0.9726, 0.4833], ["O", 0.194, 0.228, 0.7109], ["O", 0.8285, 0.98, 0.6895], ["N", 0.5446, 0.4367, 0.762], ["O", 0.8903, 0.7918, 0.6275], ["O", 0.5792, 0.0938, 0.6677], ["Si", 0.0228, 0.6752, 0.7236], ["O", 0.3709, 0.8858, 0.9957], ["N", 0.5162, 0.3492, 0.5465], ["O", 0.6335, 0.5788, 0.5441], ["O", 0.62, 0.9698, 0.8456], ["Sm", 0.4567, 0.0727, 0.7312], ["O", 0.3084, 0.0006, 0.5435], ["O", 0.5644, 0.7392, 0.8908], ["O", 0.3266, 0.6809, 0.9291], ["O", 0.0319, 0.0514, 0.4717], ["O", 0.8753, 0.7506, 0.9019], ["Sm", 0.9649, 0.4429, 0.9078], ["O", 0.4538, 0.2642, 0.6266], ["O", 0.385, 0.8547, 0.605], ["O", 0.431, 0.0927, 0.9344], ["N", 0.4057, 0.5971, 0.5399], ["Si", 0.4289, 0.9456, 0.568], ["O", 0.8011, 0.05, 0.5756], ["N", 0.1017, 0.6202, 0.4573], ["O", 0.4313, 0.9441, 0.4637], ["Sm", 0.0586, 0.1235, 0.8975], ["O", 0.2611, 0.1895, 0.4814], ["Sm", 0.5141, 0.6831, 0.6057], ["Si", 0.0107, 0.5467, 0.6599], ["Si", 0.0083, 0.2958, 0.8209], ["O", 0.6308, 0.2976, 0.8269], ["Si", 0.4786, 0.6628, 0.9234], ["O", 0.1344, 0.6449, 0.9798], ["N", 0.46, 0.6436, 0.7518], ["O", 0.8692, 0.8798, 0.4454], ["Si", 0.9209, 0.9556, 0.7301], ["Sm", 0.1247, 0.4177, 0.7415], ["N", 0.711, 0.7107, 0.4787], ["Sm", 0.161, 0.8577, 0.7708], ["Sm", 0.8772, 0.6115, 0.8083], ["N", 0.6205, 0.1179, 0.459], ["O", 0.1545, 0.6335, 0.5467], ["O", 0.2679, 0.0515, 0.7655], ["O", 0.8257, 0.5041, 0.8673], ["Sm", 0.3083, 0.4088, 0.6447], ["O", 0.3027, 0.8147, 0.7133], ["O", 0.0009, 0.3323, 0.5229], ["O", 0.9714, 0.4227, 0.7974], ["Si", 0.6118, 0.584, 0.7607], ["Si", 0.7578, 0.628, 0.5198], ["O", 0.5126, 0.4779, 0.6214], ["O", 0.8429, 0.5106, 0.5141], ["Sm", 0.2298, 0.8071, 0.6458], ["Si", 0.8412, 0.6652, 0.6071], ["Si", 0.5693, 0.2912, 0.7803], ["O", 0.3863, 0.35, 0.886], ["O", 0.4336, 0.2292, 0.7804], ["Si", 0.1812, 0.6757, 0.9284], ["O", 0.0929, 0.3283, 0.8638], ["Si", 0.9014, 0.3885, 0.4917], ["Si", 0.5147, 0.4939, 0.5279], ["O", 0.6254, 0.0926, 0.9737], ["O", 0.5253, 0.8545, 0.5442], ["Sm", 0.6752, 0.1663, 0.5374], ["O", 0.9652, 0.9597, 0.8767], ["O", 0.7065, 0.6617, 0.6274], ["N", 0.1083, 0.2295, 0.7878], ["N", 0.6682, 0.6333, 0.807], ["Sm", 0.0307, 0.3553, 0.5911], ["O", 0.9437, 0.7991, 0.9779], ["O", 0.326, 0.4655, 0.7106], ["O", 0.2957, 0.4509, 0.7884], ["O", 0.6421, 0.1838, 0.7548], ["O", 0.3805, 0.9064, 0.8943], ["Sm", 0.3281, 0.2215, 0.5519], ["Si", 0.8251, 0.7628, 0.9496], ["O", 0.2947, 0.7948, 0.8143], ["Sm", 0.7778, 0.1268, 0.6423], ["O", 0.2966, 0.4282, 0.9603], ["Si", 0.2761, 0.5685, 0.566], ["Sm", 0.5, 0.7818, 0.8219], ["O", 0.906, 0.2118, 0.844], ["Si", 0.5552, 0.3526, 0.6], ["O", 0.4252, 0.5987, 0.8455], ["N", 0.4964, 0.0781, 0.5828], ["O", 0.1024, 0.9373, 0.6151], ["Sm", 0.2309, 0.6132, 0.8309], ["Sm", 0.4876, 0.7489, 0.4884], ["Sm", 0.1252, 0.1092, 0.6543], ["Si", 0.1514, 0.1323, 0.7488], ["O", 0.3697, 0.3716, 0.4451], ["O", 0.1288, 0.5666, 0.8999], ["O", 0.5147, 0.8795, 0.748], ["O", 0.7692, 0.6323, 0.9631], ["O", 0.7469, 0.8902, 0.9565], ["Si", 0.9954, 0.8186, 0.8801], ["O", 0.0631, 0.8301, 0.5143], ["Sm", 0.7453, 0.1032, 0.8148]]}, "definitions": "The barrier for holes is the channel's valence edge less the insulator's, and that for electrons is the insulator's conduction edge less the channel's. By our own rule, the glass's valence edge passes over one filled level for every 20 anions, which in oxides usually puts it 0.2 to 0.7 eV under the highest, and with nitrogen can put it further. Its conduction edge passes over up to as many empty levels that are spread over fewer than ten atoms.", "run_times": ["r²SCAN and HSE06 on the channel's crystal in our DFT code (8 atoms): 120 s on 16 vCPUs (Intel Xeon).", "melt, quench and vibrations of the glass with PET-MAD, 6 runs (109 atoms): 1,698 to 2,359 s each on 4 vCPUs (AMD EPYC).", "r²SCAN relaxation of the glass in our DFT code, 6 runs (109 atoms): 157 to 579 s each on 16 vCPUs (AMD EPYC, Intel Xeon).", "levels of the glass in our DFT code, once with HSE06 and twice with dielectric-dependent PBE0, 6 runs (109 atoms): 177 to 545 s each on 16 vCPUs (AMD EPYC, Intel Xeon).", "melt and quench of the insulator on the channel with PET-MAD, 10 runs (227 atoms): 694 to 3,083 s each on 16 vCPUs (AMD EPYC, Intel Xeon).", "r²SCAN relaxation of the stack in our DFT code, 10 runs (227 atoms): 159 to 442 s each on 16 vCPUs (AMD EPYC, Intel Xeon)."]}